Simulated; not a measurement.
{"formula": "La2MgZnS5", "space_group": "Cmc2_1", "property": "lattice thermal conductivity", "of": {"temperature_K": 600}, "method": {"name": "the phonons' Boltzmann equation with three-phonon, four-phonon and isotope scattering, and wave-like tunnelling between branches, on forces from r²SCAN", "program": "The DFT code, phono3py 4.13 and FourPhonon 1.3, with our own scripts for the force constants", "known_error": "In our test of r²SCAN near 300 K on 7 crystals with such strongly damped phonons, it was typically a factor of 1.4 from the measured value, and mostly too low."}, "notes": ["The crystal is taken as perfectly ordered, and any mixing of its elements on one kind of site, as in a solid solution, would usually lower the conductivity, and greatly if their masses differ widely.", "The conductivity is a mean over directions, for the perfect lattice as it is at 0 K, whether or not that survives to this temperature.", "The force constants were fitted to the forces in 78 randomly displaced supercells, with Born charges found by perturbation theory with r²SCAN.", "The strongest bonds set the cubic forces' share, which says little of a loosely held atom.", "The carriers' medians are weighted by the heat that each mode carries, and that of the free path needn't be the product of the other two. These medians follow whichever modes still carry the heat, so more scattering can raise them.", "Branches are counted from the lowest at each wavevector.", "The phonons' mesh has 390 wavevectors, and a listed mode's share of the heat is that of all its equivalent wavevectors together. The modes nearest Γ also stand for the longer waves that the mesh misses, so their shares, and those of the lowest frequencies, depend on the mesh.", "Tunnelling between branches is in the conductivity, and is left out of the shares of the heat and of the medians.", "An element's sites are numbered in the order in which the structure lists them.", "Wavevectors q are in the reciprocal axes of the conventional cell.", "The remaining notes are on the crystal's structure and ground state.", "The gap in r²SCAN is typically 20 to 30% too narrow, by our tests."], "caution": "Some of these results are doubtful; see the notes after them.", "structure": {"cell": {"a": 3.962, "b": 16.786, "c": 11.634}, "sites": [["La", "4a", 0, 0.1153, 0], ["La", "4a", 0, 0.1325, 0.3841], ["Mg", "4a", 0, 0.2045, 0.6759], ["Zn", "4a", 0, 0.4448, 0.2333], ["S", "4a", 0, 0.0493, 0.6332], ["S", "4a", 0, 0.2888, 0.0263], ["S", "4a", 0, 0.3123, 0.3279], ["S", "4a", 0, 0.3547, 0.687], ["S", "4a", 0, 0.4968, 0.9119]], "relaxed_in": "r²SCAN", "starting_structure": "a calculated one from the Alexandria database"}, "values": {"conductivity_W_per_m_K": 1.3, "conductivity_by_axis_W_per_m_K": {"a": 1.7, "b": 1.1, "c": 1.1}, "isotopically_pure_conductivity_W_per_m_K": 1.3, "conductivity_in_100_nm_grains_W_per_m_K": 1.1, "conductivity_by_axis_within_one_100_nm_grain_W_per_m_K": {"a": 1.5, "b": 0.95, "c": 0.89}, "frequency_below_which_heat_is_carried_in_100_nm_grains_cm-1": {"50%": 53, "90%": 132}, "percent_of_heat_by_the_lowest_three_branches_in_100_nm_grains": 62, "lattice_thermal_diffusivity_mm2_per_s": 0.69, "isochoric_heat_capacity_MJ_per_m3_K": 1.89, "heat_carriers": {"median_free_path_nm": 17, "median_speed_km_per_s": 2.7, "median_lifetime_ps": 5.3, "percent_of_heat_capacity_that_carries_half_the_heat": 0.47}, "frequency_below_which_heat_is_carried_cm-1": {"50%": 47, "90%": 123}, "percent_of_heat_by_frequency_cm-1": {"0 to 20": 9, "20 to 40": 32, "40 to 60": 26, "60 to 80": 12, "80 to 100": 5, "100 to 120": 5, "120 to 140": 5, "140 to 160": 1, "160 to 180": 1, "over 180": 4}, "percent_of_heat_by_branch": {"1": 21, "2": 23, "3": 24, "4": 4, "5": 5, "6": 1, "7 to 54": 21}, "modes_that_carry_the_most_heat": [{"branch": 3, "at": "q = (1/13, 0, 0)", "equivalent_wavevectors": 2, "frequency_cm-1": 37, "speed_km_per_s": 5.7, "lifetime_ps": 13, "percent_of_heat": 4.3}, {"branch": 2, "at": "q = (1/13, 0, 1/5)", "equivalent_wavevectors": 4, "frequency_cm-1": 26, "speed_km_per_s": 2.8, "lifetime_ps": 31, "percent_of_heat": 4.3}, {"branch": 3, "at": "q = (0, 0, 1/5)", "equivalent_wavevectors": 2, "frequency_cm-1": 29, "speed_km_per_s": 5.0, "lifetime_ps": 17, "percent_of_heat": 3.7}, {"branch": 3, "at": "q = (0, 1/3, 1/5)", "equivalent_wavevectors": 4, "frequency_cm-1": 44, "speed_km_per_s": 4.7, "lifetime_ps": 8.1, "percent_of_heat": 3.1}, {"branch": 3, "at": "q = (1/13, 1/3, 0)", "equivalent_wavevectors": 4, "frequency_cm-1": 49, "speed_km_per_s": 5.1, "lifetime_ps": 6.6, "percent_of_heat": 3.0}, {"branch": 3, "at": "q = (0, 1/3, 0)", "equivalent_wavevectors": 2, "frequency_cm-1": 34, "speed_km_per_s": 4.9, "lifetime_ps": 9.5, "percent_of_heat": 2.5}, {"branch": 3, "at": "q = (1/13, 1/3, 1/5)", "equivalent_wavevectors": 8, "frequency_cm-1": 56, "speed_km_per_s": 4.4, "lifetime_ps": 3.9, "percent_of_heat": 2.3}, {"branch": 2, "at": "q = (0, 1/3, 0)", "equivalent_wavevectors": 2, "frequency_cm-1": 20, "speed_km_per_s": 2.9, "lifetime_ps": 25, "percent_of_heat": 2.3}], "heat_capacity_weighted_anharmonic_linewidth_percent_of_frequency": 6.1, "cubic_forces_at_classical_thermal_displacements_percent_of_harmonic": 26, "four_phonon_percent_of_heat_carrying_phonons_scattering": 10, "tunnelling_percent_of_conductivity": 24}, "ground_state": {"method": "r²SCAN", "program": "dft", "energy_above_hull_meV_per_atom": 15, "magnetic_order": "none"}, "notes_on_the_results": {"notes": ["The conductivity would be 9% higher without four-phonon scattering, and unchanged in the relaxation-time approximation.", "Our own correction for the longest sound waves, which phono3py's mesh samples poorly, gives 13% of the conductivity.", "The grains' walls are taken to scatter every phonon. The conductivity in grains includes 0.32 W/(m K) of tunnelling, which was calculated again with the walls' scattering added to the modes' widths. The values by axis within one grain include tunnelling.", "Tunnelling isn't calculated again for the mean values without four-phonon scattering and with one isotope of each element, but is held at 0.31 W/(m K).", "By the fitted force constants, the lowest optical mode at Γ is 60 cm⁻¹, moving the atoms mostly along b, with 75% of its kinetic energy on La (44% on La2 and 31% on La1), 14% on S and 11% on Zn; and the lowest mode of the waves that double the cell, at q = (0, 0, 1/2), is 37 cm⁻¹, moving the atoms mostly along b, with 58% of its kinetic energy on La (31% on La2 and 26% on La1), 25% on S and 13% on Zn. Under 40 cm⁻¹ the fit can be off by tens of cm⁻¹, and can hide a weak instability. A mode can be low because its atoms are heavy, so these shares needn't show which atom is held most loosely.", "At 600 K its phonons are strongly damped. Heat then also shifts their frequencies, which is left out, and can change the value by a third or more.", "A separate calculation of its harmonic spectrum, by frozen waves, found no imaginary mode at its own wavevectors."]}, "run_times": {"this_property": ["Drawing of randomly displaced supercells: 1 s on 4 vCPUs (AMD EPYC).", "r²SCAN single point, 82 runs: from 10 s (72 atoms, 4 k-points) to 53 s (90 atoms, 12 k-points) on 16 vCPUs (AMD EPYC), summing to 27 min.", "r²SCAN DFPT permittivity and Born charges with their ground state (18 atoms, 81 k-points, further k-points of its own for the field's response): 41 s on 16 vCPUs (AMD EPYC).", "phono3py and FourPhonon, phonon Boltzmann transport with three-phonon scattering and randomly sampled four-phonon processes, after a fit of force constants to given forces (18 atoms, 390 three-phonon q-points): 5.3 min on 16 vCPUs (Intel Xeon).", "Together these used 8.7 vCPU-hours."]}}